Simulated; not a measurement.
{"formula": "BaAg2Sn", "space_group": "R-3m", "property": "relaxed structure and formation energy", "method": {"name": "r²SCAN", "program": "dft", "known_error": "On alloys and other crystals with few anions or none in our tests, it missed measured formation enthalpies by 0.05 eV per atom and volumes by 1.5% on average. Its competing phases and elements may have used any of our builds. Put on one zero, their energies agreed within 0.13 meV per atom in nine of ten, but about one magnetic run in fifty ended in another state."}, "notes": ["A learned potential took the relaxation's first steps, and DFT finished it. No distortion of lower symmetry was looked for, except any that an order of spins or orbitals brings, so the crystal may be unstable against one.", "The values with spin–orbit coupling rest on a further run, with no atom moved. All the others leave it out.", "The hull is built from a list of measured and predicted phases of these elements, in the same method. Most of those were relaxed by a learned potential and then loosely by DFT, which in a few left the potential's cell as it was.", "In our tests the cohesive energies of 22 transition metals missed by 0.4 eV per atom on average, and a compound carries its elements' errors in proportion.", "The states at the Fermi level are averaged over about 0.1 eV.", "The formation energy is relative to bcc Ba, fcc Ag and grey Sn.", "r²SCAN puts grey tin, the reference for Sn, about 0.1 eV per atom too far below white tin, the metal (against the real difference in Mehl et al., arXiv:2010.07168). So a metal's formation energy can be about 0.1 eV too high for each Sn atom, as our fit to measured intermetallics also finds, with a wide scatter. That changes its energy above the hull only where elemental Sn is a competing phase."], "structure": {"cell": {"a": 4.847, "c": 16.863}, "sites": [["Ba", "3a", 0, 0, 0], ["Ag", "6c", 0, 0, 0.199], ["Sn", "3b", 0, 0, 0.5]], "relaxed_in": "r²SCAN", "before_relaxation": {"source": "a calculated one from the Alexandria database", "space_group": "R-3m", "cell": {"a": 4.877, "c": 17.051}, "sites": [["Ba", "3a", 0, 0, 0], ["Ag", "6c", 0, 0, 0.2017], ["Sn", "3b", 0, 0, 0.5]]}}, "values": {"formation_energy_eV_per_atom": -0.359, "energy_above_hull_meV_per_atom": 78, "cohesive_energy_eV_per_atom": 3.12, "band_gap_eV": 0.0, "states_at_fermi_level_per_eV_per_atom": 0.29, "unenhanced_sommerfeld_coefficient_mJ_per_K2_per_mol_of_atoms": 0.67, "density_g_per_cm3": 6.85, "volume_Å3_per_atom": 28.59, "magnetic_order": "none", "formation_energy_with_spin_orbit_eV_per_atom": -0.359, "band_gap_with_spin_orbit_eV": 0.0, "states_at_fermi_level_with_spin_orbit_per_eV_per_atom": 0.29, "dimensions_of_bonding": 3, "is_polar": false, "nearest_neighbours_Å": {"Ag–Sn": 2.85, "Ba–Ag": 3.36}, "neighbours": {"Ba": "8 Ag (2 at 3.36 and 6 at 3.60 Å) and 6 Sn at 3.97 Å", "Ag": "3 Sn at 2.85 Å, 3 Ag at 3.00 Å and 4 Ba (1 at 3.36 and 3 at 3.60 Å)", "Sn": "6 Ag at 2.85 Å and 6 Ba at 3.97 Å [distorted icosahedron]"}, "lowest_mixture_of_other_formulas": [{"formula": "BaAgSn", "space_group": "Imm2", "share_of_atoms": 0.75, "formation_energy_eV_per_atom": -0.583, "structure_is_from": "OQMD"}, {"formula": "Ag", "share_of_atoms": 0.25}], "energy_above_that_mixture_meV_per_atom": 78}, "notes_on_the_results": {"notes": ["Another structure of this formula, one from Alexandria in space group Pnma, lies 17 meV per atom below the crystal. That structure has a formation energy of −0.377 eV per atom and 27.2 Å³ per atom, and is listed with 16 atoms in its primitive cell. On its own mesh of k-points, that structure's gap is zero in r²SCAN.", "No lower state came from starting with parallel spins.", "Its electrons could fill whole bands, but these overlap the next by at least 1.69 eV."]}, "run_times": {"relaxation_and_ground_state": ["The learned potential PET-MAD, first guess at the structure, which DFT may not use (4 atoms): 20 s on 4 vCPUs (AMD EPYC).", "r²SCAN single point, 4 runs (4 atoms): from 6 s (108 k-points, spin-polarised) to 11 s (320 k-points, spin-polarised, light settings) on 4 vCPUs, summing to 33 s.", "r²SCAN relaxation (4 atoms, 432 k-points, 5 steps): 12 s on 4 vCPUs (Intel Xeon).", "r²SCAN relaxation (4 atoms, 1,936 k-points, 4 steps): 10 s on 16 vCPUs (AMD EPYC).", "r²SCAN single point with band energies (4 atoms, 448 k-points, bands at 196 k-points): 17 s on 4 vCPUs (Intel Xeon).", "r²SCAN single point with density of states (4 atoms, 1,600 k-points): 18 s on 4 vCPUs (Intel Xeon).", "r²SCAN+SOC single point with density of states (4 atoms, 1,600 k-points): 15 s on 16 vCPUs (AMD EPYC).", "Together these used 13 vCPU-minutes."]}}